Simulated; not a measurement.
{"material": "amorphous Al₀.₆Lu₀.₄O₁.₅ on GaSb", "family": "amorphous insulators on silicon, germanium and other cubic channels", "design": {"channel": "GaSb", "host": "Al", "guest": "Lu", "share": 0.4, "nitrogen": 0}, "what": "one cell of amorphous Al₀.₆Lu₀.₄O₁.₅", "formula": "Al28Lu18O69", "method": "Quenched from the melt with the learned potential PET-MAD, which also gave the vibrations, and relaxed with its cell in r²SCAN (our DFT code). The gap with vibrations is from one snapshot, so its difference from the gap at rest is noisy. A gap is at Γ. It passes over one filled level for every 20 anions, and up to as many empty ones that are spread over fewer than ten atoms. The optical permittivity is from r²SCAN in VASP.", "check_against_measurements": {"summary": "This method failed its check, against internal photoemission from one group on 12 channels and photoemission from seven groups on silicon. Between channels, a change in the insulator's conduction edge over the channel's valence edge was 0.68 eV off (root mean square), where 0.5 was allowed and predicting no change gives 0.70. A change of insulator was 0.69 eV off for electrons, against 0.64, and 0.87 for holes, against 0.92. Without silica, both were about twice as far off as predicting no change. Against internal photoemission, the conduction edges of insulators other than silica lay 0.5 eV too low on silicon, on average, and 0.5 eV too high on germanium. Barriers for holes were 0.7 eV too high on average, and Al₂O₃'s and HfO₂'s on silicon 0.9 to 2.3 eV too high. Nine of the alloy channels weren't compared, SiGe among them. The channel's gap, which the barrier for electrons subtracts, is unchecked, as are the density, the permittivity and the bonds.", "properties": {}}, "caveats": ["By our own rule, a cell is partly crystallised if its cations' strongest Bragg peak is over half a perfect crystal's. Glassy ones have 0.15 to 0.4 of it, and some lie between.", "The hybrid's gaps of these glasses can miss those of real films by about 2 eV either way. Silica's is 9.9 eV against a measured 8.9 (Afanas'ev and Stesmans, 2000)."], "quench_ps": 13.8, "partly_crystallised": false, "density_g_cm3": 5.337, "optical_permittivity_zz": 2.884, "gap_ev": {"r2scan": 3.918, "hse06": 5.08, "dielectric_dependent_pbe0": 6.746, "dielectric_dependent_pbe0_with_vibrations": 6.421}, "cations": {"Al": {"anions_around": 4.143, "median_bond_angstrom": 1.775}, "Lu": {"anions_around": 6.056, "median_bond_angstrom": 2.245}}, "largest_force_left_ev_angstrom": 0.023, "structure_from_learned_potential": {"lattice_angstrom": [[11.59, 0.0, 0.0], [0.0, 11.59, 0.0], [0.0, 0.0, 11.59]], "sites_fractional": [["Lu", 0.7086, 0.5426, 0.9598], ["Al", 0.2742, 0.7882, 0.2112], ["Al", 0.9349, 0.6876, 0.1348], ["Al", 0.0232, 0.9022, 0.9907], ["Al", 0.6283, 0.2738, 0.9764], ["O", 0.3775, 0.3572, 0.8466], ["O", 0.777, 0.2172, 0.9602], ["O", 0.4014, 0.9559, 0.564], ["Al", 0.17, 0.5523, 0.1304], ["Lu", 0.549, 0.8774, 0.3297], ["O", 0.0856, 0.8589, 0.4543], ["O", 0.5427, 0.588, 0.0353], ["Al", 0.6895, 0.6978, 0.2029], ["O", 0.8362, 0.056, 0.7655], ["O", 0.9568, 0.8353, 0.1053], ["O", 0.0957, 0.2466, 0.3503], ["O", 0.4948, 0.9912, 0.0556], ["O", 0.0677, 0.4322, 0.8754], ["O", 0.3436, 0.766, 0.0808], ["Al", 0.5149, 0.6842, 0.7982], ["O", 0.4181, 0.9743, 0.8172], ["Lu", 0.5887, 0.9594, 0.9039], ["Al", 0.8538, 0.9043, 0.7829], ["Al", 0.2406, 0.226, 0.3914], ["O", 0.8733, 0.1225, 0.4997], ["O", 0.4796, 0.2471, 0.0208], ["Lu", 0.6795, 0.3706, 0.2606], ["O", 0.2862, 0.2396, 0.2453], ["O", 0.4918, 0.2081, 0.4921], ["Al", 0.4589, 0.3652, 0.5104], ["O", 0.8915, 0.0639, 0.2703], ["Lu", 0.4261, 0.1317, 0.1669], ["Al", 0.8095, 0.0256, 0.4007], ["O", 0.4363, 0.751, 0.6816], ["O", 0.1253, 0.4421, 0.2147], ["O", 0.5686, 0.2258, 0.2428], ["O", 0.4308, 0.5583, 0.8128], ["Lu", 0.1634, 0.1067, 0.6853], ["O", 0.4562, 0.0459, 0.3313], ["Lu", 0.1207, 0.6714, 0.4071], ["O", 0.1846, 0.4145, 0.6852], ["Al", 0.1456, 0.2988, 0.2108], ["O", 0.6618, 0.0215, 0.398], ["Al", 0.906, 0.1368, 0.6475], ["Al", 0.4975, 0.4242, 0.7732], ["O", 0.2771, 0.5078, 0.0283], ["O", 0.0147, 0.0489, 0.0088], ["O", 0.2828, 0.0864, 0.0374], ["O", 0.4959, 0.7849, 0.9127], ["Al", 0.6092, 0.5774, 0.4369], ["Al", 0.1292, 0.8063, 0.8202], ["O", 0.1869, 0.1597, 0.8555], ["O", 0.3074, 0.3351, 0.4768], ["O", 0.2007, 0.6595, 0.2352], ["O", 0.6925, 0.5834, 0.3074], ["O", 0.8735, 0.8163, 0.6567], ["Al", 0.5812, 0.1511, 0.3765], ["Lu", 0.9966, 0.9007, 0.2786], ["O", 0.6486, 0.3918, 0.08], ["O", 0.3447, 0.1583, 0.6833], ["O", 0.1193, 0.4986, 0.4781], ["O", 0.3758, 0.8246, 0.3134], ["O", 0.1654, 0.8608, 0.9594], ["O", 0.9612, 0.6508, 0.5212], ["O", 0.5424, 0.3811, 0.6391], ["Lu", 0.8195, 0.6378, 0.7015], ["O", 0.8712, 0.5885, 0.8732], ["O", 0.8739, 0.8931, 0.4398], ["Al", 0.015, 0.5715, 0.9069], ["Al", 0.9756, 0.5, 0.5289], ["Al", 0.3689, 0.8907, 0.6971], ["O", 0.5608, 0.4355, 0.4202], ["O", 0.0234, 0.2347, 0.6825], ["O", 0.602, 0.1464, 0.8545], ["O", 0.7294, 0.8086, 0.2979], ["O", 0.079, 0.2349, 0.092], ["O", 0.8462, 0.3034, 0.2125], ["Al", 0.2402, 0.4499, 0.5505], ["Lu", 0.7218, 0.3635, 0.5598], ["Al", 0.485, 0.7242, 0.0534], ["Lu", 0.3372, 0.9197, 0.9794], ["O", 0.5662, 0.7739, 0.1665], ["O", 0.0117, 0.0108, 0.6359], ["O", 0.2176, 0.8861, 0.7251], ["Lu", 0.8981, 0.1739, 0.1004], ["O", 0.9845, 0.8593, 0.8491], ["O", 0.9605, 0.7035, 0.2872], ["O", 0.7094, 0.2549, 0.4136], ["O", 0.2691, 0.736, 0.4995], ["O", 0.5237, 0.6987, 0.4566], ["O", 0.8794, 0.4102, 0.4582], ["O", 0.2514, 0.1041, 0.4808], ["Al", 0.143, 0.1337, 0.9975], ["Al", 0.3933, 0.1084, 0.5509], ["Al", 0.9734, 0.8879, 0.5568], ["Lu", 0.3821, 0.1717, 0.8635], ["O", 0.3722, 0.5258, 0.5582], ["O", 0.6056, 0.3949, 0.875], ["O", 0.124, 0.6542, 0.828], ["O", 0.0395, 0.6067, 0.0557], ["O", 0.7865, 0.2486, 0.689], ["O", 0.735, 0.8692, 0.8625], ["O", 0.9398, 0.473, 0.6734], ["Al", 0.0427, 0.3771, 0.735], ["Al", 0.7478, 0.1713, 0.8133], ["O", 0.7238, 0.5814, 0.5416], ["O", 0.655, 0.6275, 0.7908], ["Al", 0.3999, 0.6775, 0.5437], ["Lu", 0.2673, 0.916, 0.4253], ["Lu", 0.4486, 0.4323, 0.0179], ["Lu", 0.9134, 0.2541, 0.3735], ["Lu", 0.248, 0.5007, 0.8402], ["Lu", 0.8218, 0.7064, 0.4151], ["O", 0.7915, 0.6468, 0.1024], ["O", 0.1765, 0.9025, 0.2454]]}, "structure_after_r2scan": {"lattice_angstrom": [[11.523, -0.113, 0.235], [-0.113, 11.522, -0.152], [0.235, -0.152, 11.745]], "sites_fractional": [["Lu", 0.707, 0.5472, 0.9569], ["Al", 0.2747, 0.7899, 0.2104], ["Al", 0.9342, 0.6848, 0.1361], ["Al", 0.0213, 0.8993, 0.9899], ["Al", 0.6277, 0.2783, 0.9766], ["O", 0.3792, 0.3578, 0.8504], ["O", 0.7773, 0.22, 0.9598], ["O", 0.4041, 0.9562, 0.5595], ["Al", 0.1636, 0.5497, 0.1294], ["Lu", 0.5473, 0.8735, 0.3339], ["O", 0.0836, 0.8544, 0.4525], ["O", 0.5375, 0.5915, 0.028], ["Al", 0.6891, 0.6965, 0.2059], ["O", 0.8348, 0.0582, 0.7621], ["O", 0.9598, 0.8326, 0.1075], ["O", 0.0955, 0.2453, 0.356], ["O", 0.4957, 0.9892, 0.0549], ["O", 0.0607, 0.4323, 0.8734], ["O", 0.3463, 0.7698, 0.0801], ["Al", 0.5147, 0.6874, 0.7935], ["O", 0.4239, 0.9759, 0.8156], ["Lu", 0.593, 0.9646, 0.904], ["Al", 0.8584, 0.9082, 0.7869], ["Al", 0.2396, 0.2233, 0.3947], ["O", 0.8701, 0.122, 0.5001], ["O", 0.4775, 0.2496, 0.0234], ["Lu", 0.6807, 0.3712, 0.2566], ["O", 0.2878, 0.2384, 0.2491], ["O", 0.4915, 0.2095, 0.4899], ["Al", 0.4571, 0.3663, 0.5125], ["O", 0.8899, 0.0609, 0.2725], ["Lu", 0.4277, 0.1293, 0.1668], ["Al", 0.8061, 0.0213, 0.4034], ["O", 0.4379, 0.7554, 0.6809], ["O", 0.1275, 0.4412, 0.2194], ["O", 0.5754, 0.219, 0.2381], ["O", 0.4291, 0.5608, 0.8064], ["Lu", 0.1626, 0.1054, 0.6918], ["O", 0.4551, 0.0438, 0.3286], ["Lu", 0.1215, 0.6685, 0.4055], ["O", 0.1851, 0.4165, 0.6848], ["Al", 0.1482, 0.2969, 0.2181], ["O", 0.6578, 0.0203, 0.4015], ["Al", 0.9066, 0.1377, 0.6438], ["Al", 0.5007, 0.4265, 0.7749], ["O", 0.2716, 0.506, 0.0259], ["O", 0.0133, 0.0469, 0.0092], ["O", 0.2846, 0.0869, 0.0338], ["O", 0.4993, 0.7882, 0.9107], ["Al", 0.6058, 0.5744, 0.4385], ["Al", 0.1322, 0.8071, 0.8172], ["O", 0.1864, 0.161, 0.8603], ["O", 0.3065, 0.334, 0.4787], ["O", 0.1962, 0.6613, 0.2308], ["O", 0.6912, 0.5816, 0.3072], ["O", 0.8724, 0.817, 0.6607], ["Al", 0.5813, 0.1494, 0.3726], ["Lu", 0.9988, 0.8993, 0.2793], ["O", 0.6492, 0.3978, 0.0795], ["O", 0.3459, 0.1549, 0.6852], ["O", 0.1231, 0.4999, 0.4804], ["O", 0.3734, 0.8175, 0.3142], ["O", 0.1651, 0.8588, 0.9567], ["O", 0.9564, 0.6477, 0.5179], ["O", 0.5405, 0.3824, 0.6384], ["Lu", 0.822, 0.6357, 0.698], ["O", 0.8717, 0.5965, 0.8699], ["O", 0.8714, 0.8913, 0.4432], ["Al", 0.0131, 0.5737, 0.9053], ["Al", 0.9769, 0.4975, 0.529], ["Al", 0.3732, 0.8968, 0.6945], ["O", 0.5566, 0.4323, 0.4153], ["O", 0.0242, 0.2342, 0.6843], ["O", 0.6022, 0.1519, 0.8555], ["O", 0.7296, 0.8074, 0.3013], ["O", 0.0808, 0.2307, 0.1017], ["O", 0.8489, 0.3039, 0.2119], ["Al", 0.2409, 0.4527, 0.5512], ["Lu", 0.7202, 0.3581, 0.5579], ["Al", 0.4895, 0.7312, 0.0515], ["Lu", 0.3383, 0.917, 0.9762], ["O", 0.5686, 0.7717, 0.1677], ["O", 0.0114, 0.012, 0.6308], ["O", 0.2202, 0.8926, 0.7245], ["Lu", 0.8947, 0.1722, 0.0988], ["O", 0.9884, 0.8625, 0.8467], ["O", 0.9591, 0.7007, 0.2852], ["O", 0.7093, 0.2535, 0.4081], ["O", 0.2674, 0.734, 0.5028], ["O", 0.5246, 0.7003, 0.4559], ["O", 0.8819, 0.4048, 0.4614], ["O", 0.2506, 0.1035, 0.4841], ["Al", 0.1442, 0.1322, 0.001], ["Al", 0.3924, 0.1093, 0.5496], ["Al", 0.9699, 0.8867, 0.5555], ["Lu", 0.3828, 0.1709, 0.864], ["O", 0.3754, 0.527, 0.5576], ["O", 0.6066, 0.3973, 0.8745], ["O", 0.1271, 0.6542, 0.8269], ["O", 0.0368, 0.6008, 0.0549], ["O", 0.7869, 0.2512, 0.6877], ["O", 0.7457, 0.8785, 0.8808], ["O", 0.941, 0.4745, 0.6727], ["Al", 0.04, 0.3792, 0.7334], ["Al", 0.75, 0.1766, 0.8128], ["O", 0.7189, 0.577, 0.5398], ["O", 0.6552, 0.6304, 0.788], ["Al", 0.3983, 0.68, 0.5453], ["Lu", 0.2666, 0.9139, 0.4282], ["Lu", 0.4427, 0.4333, 0.0204], ["Lu", 0.91, 0.2492, 0.3693], ["Lu", 0.2481, 0.4976, 0.8409], ["Lu", 0.8188, 0.7023, 0.4137], ["O", 0.7908, 0.6447, 0.103], ["O", 0.1807, 0.9068, 0.2472]]}, "run_times": ["r²SCAN and HSE06 on the channel's crystal in our DFT code (8 atoms): 64 s on 16 vCPUs (AMD EPYC).", "melt, quench and vibrations of the glass with PET-MAD, 6 runs (115 atoms): 1,601 to 2,385 s each on 4 vCPUs (AMD EPYC, Intel Xeon).", "r²SCAN relaxation of the glass in our DFT code, 6 runs (115 atoms): 140 to 464 s each on 16 vCPUs (AMD EPYC, Intel Xeon).", "levels of the glass in our DFT code, once with HSE06 and twice with dielectric-dependent PBE0, 6 runs (115 atoms): 364 to 655 s each on 16 vCPUs (AMD EPYC, Intel Xeon).", "melt and quench of the insulator on the channel with PET-MAD, 10 runs (270 atoms): 720 to 1,387 s each on 16 vCPUs (AMD EPYC, Intel Xeon).", "r²SCAN relaxation of the stack in our DFT code, 10 runs (270 atoms): 341 to 865 s each on 16 vCPUs (AMD EPYC, Intel Xeon)."]}